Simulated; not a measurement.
{"formula": "BaCaMgSbP", "space_group": "Cmc2_1", "property": "point defect", "of": {"defect": "C on Sb's site"}, "method": {"name": "HSE06 supercell at one k-point, with the atoms held where r²SCAN+rVV10 left them after a search in PBEsol, and corrected for its size", "program": "VASP 6.6.1, with our DFT code for the band gap and the permittivities, and pydefect 0.10.1 for the correction"}, "notes": ["Charges from +3 to −1 were calculated, in a supercell of 50 atoms whose images lie 11.8 Å apart. There, at one mean-value k-point, away from Γ, VASP relaxed 17 defect structures with PBEsol, and then, with r²SCAN+rVV10, the best at each charge that the defect held. A relaxation stops, often at its first step in the second functional, once it is predicted to gain under 4 meV more in the first or 8 meV in the second, and that gain is counted. One that runs out of steps may have up to 50 meV left. The size correction (after Kumagai and Oba) uses a static permittivity of 13.8 to 16.6 by axis.", "The remaining notes are on the crystal's structure and ground state.", "Without spin–orbit coupling, a narrow gap in r²SCAN+rVV10 of a compound of Sb, Te, Hg or Tl can be too wide as well as too narrow."], "caution": "Some of these results are doubtful; see the notes after them.", "structure": {"cell": {"a": 4.514, "b": 17.364, "c": 7.668}, "sites": [["Ba", "4a", 0, 0.2166, 0], ["Ca", "4a", 0, 0.0333, 0.3654], ["Mg", "4a", 0, 0.4073, 0.1951], ["Sb", "4a", 0, 0.4344, 0.5741], ["P", "4a", 0, 0.1574, 0.6087]], "relaxed_in": "r²SCAN+rVV10", "starting_structure": "a calculated one from the Open Quantum Materials Database"}, "values": {"host_band_gap_eV": 1.3, "stable_charges": [2, 1, 0, -1], "transition_levels": [{"charges": "+2/+1", "above_valence_band_eV": 0.18, "below_conduction_band_eV": 1.12}, {"charges": "+1/0", "above_valence_band_eV": 0.19, "below_conduction_band_eV": 1.11}, {"charges": "0/-1", "above_valence_band_eV": 0.8, "below_conduction_band_eV": 0.49}]}, "ground_state": {"method": "r²SCAN+rVV10", "program": "our DFT code", "energy_above_hull_meV_per_atom": 21, "magnetic_order": "none"}, "notes_on_the_results": {"notes": ["VASP then ran HSE06 on six of the defect's structures and on the perfect cell, with the atoms held. Those are the states that were stable in r²SCAN or might become so, and the hybrid hasn't tested any other charge. The valence-band top is the perfect cell's highest level, moved by r²SCAN's step from its k-point to the true top, and the gap of 1.3 eV is HSE06's by our DFT code. These values leave out spin–orbit coupling, which narrows the ground state's gap by 0.08 eV.", "As the Fermi level rises through the gap, the defect's charge goes from +2 to +1, then 0, then −1. (+2/+1) lies 0.18 eV above the valence-band top and 1.12 eV below the conduction-band bottom. (+1/0) lies 0.19 eV above the valence-band top and 1.11 eV below the conduction-band bottom. (0/−1) lies 0.80 eV above the valence-band top and 0.49 eV below the conduction-band bottom.", "Counting from the valence-band top, the study from r²SCAN+rVV10's energies, in the same gap, has (+2/0) at 0.11 eV; (0/−1) at 0.78 eV.", "At a charge of −1, it has 2 Mg at 2.23 to 2.30 Å, 4 Ca at 2.65 to 3.16 Å and 1 Ba at 3.70 Å, where Sb had 2 Mg at 2.90 to 2.94 Å, 4 Ca at 3.22 to 3.26 Å and 2 Ba at 3.51 Å (of which 1 Ba is now 3.78 Å away), and lies 0.6 Å off the site. At a charge of 0, with one unpaired electron and 74% of the atoms' spin on one C, it has 2 Mg at 2.27 Å and 2 Ca at 2.61 to 2.64 Å, where Sb had 2 Mg at 2.90 to 2.94 Å, 4 Ca at 3.22 to 3.26 Å and 2 Ba at 3.51 Å (of which 2 Ba are now 3.80 Å away and 2 Ca are now 3.50 Å away), and lies 0.8 Å off the site. At a charge of +1, it has 2 Mg at 2.14 to 2.21 Å, 2 Ca at 2.46 Å and 1 Sb at 2.47 Å, where Sb had 2 Mg at 2.90 to 2.94 Å, 4 Ca at 3.22 to 3.26 Å and 2 Ba at 3.51 Å (of which 2 Ba are now 4.45 to 4.50 Å away and 2 Ca are now 4.32 Å away), and lies 1.7 Å off the site. At a charge of +2, with one unpaired electron and 66% of the atoms' spin on one C, it has 2 Mg at 2.18 to 2.29 Å, 1 Sb at 2.27 Å and 2 Ca at 2.48 Å, where Sb had 2 Mg at 2.90 to 2.94 Å, 4 Ca at 3.22 to 3.26 Å and 2 Ba at 3.51 Å (of which 2 Ba are now 4.68 to 4.71 Å away and 2 Ca are now 4.54 Å away), and lies 2.0 Å off the site.", "That near the valence-band top, and at so high a charge, (+2/+1) may not lie in the gap at all, given the error of the correction for the cell's size.", "At a charge of +2 it has moved so far that it is really an interstitial beside a vacancy. Only the nearest neighbours are listed, so longer bonds may be left out.", "The charge +1 is stable by only 0.01 eV, which is within this method's error, so it may not be stable at all."], "on_the_method": {"known_error": "Only two deep acceptors' levels were checked, which were 0.06 and 0.13 eV deeper than measured."}}, "run_times": {"this_property": ["Our DFT code, r²SCAN single point, 2 runs (10 atoms): 9 s (36 k-points) and 18 s (160 k-points) on 4 vCPUs (AMD EPYC).", "Our DFT code, r²SCAN single point with band energies, 2 runs (10 atoms, 36 k-points): 15 s (bands at 17 k-points) and 26 s (bands at 62 k-points) on 4 vCPUs (AMD EPYC).", "Our DFT code, HSE06 single point with band energies (10 atoms, 48 k-points, bands at 1 k-point): 1.9 min on 16 vCPUs (Intel Xeon).", "Our DFT code, r²SCAN single point with band energies (10 atoms, 80 k-points, bands at 4 k-points): 23 s on 4 vCPUs (Intel Xeon).", "Our DFT code, r²SCAN DFPT Γ-point phonons, permittivity and Born charges with their ground state (10 atoms, 80 k-points, 270-point k-mesh for the density and further k-points of its own for the field's response): 2.5 min on 16 vCPUs (Intel Xeon).", "pydefect, finite-size charge corrections, 28 runs: 1 to 3 s each on 4 vCPUs, summing to 67 s.", "Its runs, timed or not, include those on the perfect crystal, and the semilocal search for the defect's structures."]}}